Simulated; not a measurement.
{"formula": "Ba6Ge2N", "space_group": "P2_1/c", "property": "a calculation that gave no result", "of": {"calculation": "the spins' linear response", "settings": {"transition": "Curie", "functional": "r2SCAN"}}, "method": {"name": "the spins' linear response, for the crystal as relaxed in r²SCAN", "program": "dft"}, "notes": ["The remaining notes are on the crystal's structure and ground state.", "r²SCAN can choose the wrong magnetic order, or give one to a crystal that really has none."], "caution": "The crystal's structure or ground state is in some doubt; see the notes after the results.", "structure": {"cell": {"a": 7.669, "b": 8.044, "c": 13.432, "beta": 124.77}, "sites": [["Ba", "4e", 0.1335, 0.2107, 0.451], ["Ba", "4e", 0.2355, 0.6828, 0.4485], ["Ba", "4e", 0.3304, 0.0269, 0.2363], ["Ge", "4e", 0.2282, 0.0635, 0.748], ["N", "2a", 0, 0, 0]], "relaxed_in": "r²SCAN", "starting_structure": "a calculated one from the Alexandria database"}, "ground_state": {"method": "r²SCAN", "program": "dft", "energy_above_hull_meV_per_atom": 0, "magnetic_order": "ferromagnetic", "kind_of_order_is_decided_in_this_method": false}, "notes_on_the_results": {"notes": ["The calculation in r²SCAN gave no ordering temperature. The response couldn't be completed, as happens where a moment dies on the finer mesh or the state is unstable, so there are no values.", "The remaining notes are on the crystal's structure and ground state.", "The magnetic order is undecided, since a rougher run with opposed spins, which are slight within the atomic spheres, ended near or below parallel spins and wasn't followed up.", "In r²SCAN, a gap as narrow as this crystal's is often half the real one, or less."]}, "run_times": {"this_calculation": ["r²SCAN single point (18 atoms, 24 k-points, spin-polarised, light settings): 8 s on 16 vCPUs (AMD EPYC).", "r²SCAN single point with exchange couplings, stopped by an error (18 atoms, 54 k-points, spin-polarised): 6.5 min on 16 vCPUs (AMD EPYC).", "Together these used 1.8 vCPU-hours."]}}